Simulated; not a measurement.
{"formula": "Mn2GaB2", "space_group": "Cmmm", "property": "plasma frequency and Fermi velocity", "method": {"name": "r²SCAN", "program": "The DFT code and BoltzTraP2 26.3.1", "known_error": "In our tests on 28 metals, its plasma frequencies missed the measured ones by 13% in the median and were mostly too high, most of all in the magnets Fe and FeSn, at 1.7 and 2.6 times the measured."}, "notes": ["BoltzTraP2 interpolated the bands from 382 irreducible k-points. The sums over the Fermi surface are at 300 K, without spin–orbit coupling. The plasma frequency is Drude's, unscreened. All electrons are taken to have one mean free path λ, which isn't calculated. Correlations that make electrons heavier are left out.", "These are the figures of the magnetic order that is given, and can change much with that order.", "The remaining notes are on the crystal's structure and ground state.", "r²SCAN can give a metal moments that are too large, or that the real one lacks, and can choose the wrong order."], "structure": {"cell": {"a": 2.983, "b": 10.921, "c": 3.054}, "sites": [["Mn", "4i", 0, 0.1422, 0], ["Ga", "2c", 0.5, 0, 0.5], ["B", "4j", 0, 0.2906, 0.5]], "relaxed_in": "r²SCAN", "starting_structure": "a calculated one from the Open Quantum Materials Database"}, "values": {"plasma_frequency_eV": 3.89, "rms_fermi_velocity_1e5_m_per_s": 4.46, "resistivity_times_mean_free_path_1e-16_ohm_m2": 14.8, "lowest_plasma_frequency_eV": 3.8, "highest_plasma_frequency_eV": 3.97, "resistivity_times_mean_free_path_along_best_axis_1e-16_ohm_m2": 14.4, "resistivity_times_mean_free_path_along_worst_axis_1e-16_ohm_m2": 15.1}, "ground_state": {"method": "r²SCAN", "program": "dft", "energy_above_hull_meV_per_atom": 89, "magnetic_order": "antiferromagnetic"}, "notes_on_the_results": {"notes": ["The plasma frequency is 3.97 eV along c, 3.90 along a and 3.80 along b, with a root mean square of 3.89. On their own k-mesh, these sums have 0.29 states per eV and atom at the Fermi level.", "The resistivity times λ is 14.4 × 10⁻¹⁶ Ω m² along c, 14.9 along a and 15.1 along b, with a harmonic mean of 14.8."]}, "run_times": {"this_property": ["r²SCAN single point with band energies, 3 runs (10 atoms, 864 k-points, spin-polarised): from 10 s (bands at 168 k-points) to 18 s (bands at 320 k-points) on 16 vCPUs (AMD EPYC), summing to 40 s.", "BoltzTraP2, band interpolation and Boltzmann transport, 2 runs (10 atoms, 6 bands): 5 s (168 irreducible k-points) and 5 s (382 irreducible k-points) on 4 vCPUs (AMD EPYC).", "Together these used 11 vCPU-minutes."]}}